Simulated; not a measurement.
{"formula": "Ti12SnSb3", "space_group": "Pmmm", "property": "orbital make-up of the electronic states", "method": {"name": "r²SCAN, with Löwdin's projections of the states", "program": "our DFT code", "known_error": "In our tests on 61 crystals, our DFT code and VASP agreed within 0.05 eV on a centre and 1 point on a share nine times in ten, but another choice of orbitals often changes a share by 10 to 60% of itself, and typically moves a centre by 0.1 eV, or by 0.3 for an early metal's d and 0.7 for a metal's p."}, "notes": ["Our DFT code projects the states on free atoms' orbitals, made orthogonal by Löwdin's method, and our own script averages over energy, so counts and shares are approximate.", "A shell's centre is the mean energy of the middle 80% of its filled states, over all its element's atoms, and its marks are the means around their 10% and 90% points. Its count includes its share of the bonds, so a formally empty shell has one too.", "Energies are from the Fermi level, and states are counted down to −17 eV. A shell may have gaps between its marks, so its centre is a mean and needn't be a level. Weight in a distant band can pull a mark far out, and the centre too.", "Densities of states are of both spins, and are converged to about 5%, except beside narrow peaks and in dips. Those at the Fermi level are averaged over about 0.1 eV, so beside a steep edge they take in its tail.", "The rest of the states lies in shells that aren't named, such as most elements' outer s, or in no orbital, as between the atoms. Most metals' empty p shells aren't projected on, so their neighbours' counts and shares take in part of that weight.", "These states are calculated without spin–orbit coupling, which would split Sb 5p and Sn 5p.", "The remaining notes are on the crystal's structure and ground state.", "r²SCAN can give a metal moments that are too large, or that the real one lacks, and can choose the wrong order."], "values": {"filled_shells": {"Ti 3d": {"electrons_per_atom": 3.0, "centre_eV": -1.32, "lower_mark_eV": -3.9, "upper_mark_eV": -0.2}, "Sn 5s": {"electrons_per_atom": 1.3, "centre_eV": -8.42, "lower_mark_eV": -8.6, "upper_mark_eV": -6.3}, "Sn 5p": {"electrons_per_atom": 3.4, "centre_eV": -3.06, "lower_mark_eV": -4.8, "upper_mark_eV": -1.5}, "Sb 5s": {"electrons_per_atom": 1.5, "centre_eV": -10.64, "lower_mark_eV": -11.0, "upper_mark_eV": -8.8}, "Sb 5p": {"electrons_per_atom": 3.8, "centre_eV": -4.09, "lower_mark_eV": -5.4, "upper_mark_eV": -2.3}}, "states_at_the_fermi_level_per_eV_per_atom": 0.86, "mean_states_per_eV_per_atom_in_ranges_from_the_fermi_level": {"−1.5 to 0 eV": 1.14, "−0.3 to 0 eV": 1.23, "0 to 0.3 eV": 0.65, "0 to 1.5 eV": 0.91}, "shares_at_the_fermi_level_percent": {"Ti 3d": 88, "Sb 5p": 2, "Sn 5p": 1, "the rest": 8}, "states_at_the_fermi_level_per_eV_per_atom_of_its_element": {"Ti 3d": 1.02, "Sn 5s": 0.011, "Sn 5p": 0.18, "Sb 5s": 0.007, "Sb 5p": 0.093}}, "structure": {"cell": {"a": 5.235, "b": 5.243, "c": 10.47}, "sites": [["Ti", "2m", 0, 0.2518, 0], ["Ti", "2n", 0, 0.2496, 0.5], ["Ti", "2s", 0.5, 0, 0.1252], ["Ti", "2s", 0.5, 0, 0.3753], ["Ti", "4x", 0.2513, 0.5, 0.2509], ["Sn", "1f", 0.5, 0.5, 0], ["Sb", "1h", 0.5, 0.5, 0.5], ["Sb", "2q", 0, 0, 0.2501]], "relaxed_in": "r²SCAN", "starting_structure": "a calculated one from the Alexandria database"}, "ground_state": {"method": "r²SCAN", "program": "our DFT code", "energy_above_hull_meV_per_atom": 3, "magnetic_order": "ferromagnetic"}, "notes_on_the_results": {"notes": ["Within 1.5 eV of the Fermi level the density of states, per eV and atom and averaged over about 0.1 eV, is highest (1.47) at −1.15 eV. It stays above half of that from −1.78 to +0.08 eV, which reaches beyond those 1.5 eV. Within 1.5 eV of the Fermi level it is lowest (0.61) at +0.20 eV."]}, "run_times": {"this_property": ["Our DFT code, r²SCAN single point with density of states (16 atoms, 196 k-points, 1,183-point k-mesh for the density of states, spin-polarised): 2.7 min on 16 vCPUs (Intel Xeon)."]}}